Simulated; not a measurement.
{"formula": "Tl3PbCl5", "space_group": "P4_1", "property": "refractive index and optical absorption", "method": {"name": "r²SCAN with spin–orbit coupling, by independent particles, with the shift that would give HSE06's gap without the coupling, and without excitons, local fields or phonons", "program": "dft", "known_error": "In our tests it missed 15 measured gaps of compounds of Tl, Pb or Bi by 0.4 eV on average, mostly too low, and eight refractive indices were 4% too high."}, "notes": ["Each transition is smeared by 0.1 eV, which limits how well an onset is placed.", "In our tests on five halides of Tl or Pb, HSE06's gap with the coupling was 0.4 to 1.0 eV narrower than the measured one.", "The remaining notes are on the crystal's structure and ground state.", "Without spin–orbit coupling, the gap in r²SCAN+rVV10 of a halide of Tl or Pb is typically about 10% too narrow.", "With spin–orbit coupling a gap in r²SCAN+rVV10 is usually too narrow, so it needn't be nearer the real one than the gap without."], "caution": "The crystal's structure or ground state is in some doubt; see the notes after the results.", "structure": {"cell": {"a": 8.372, "c": 14.654}, "sites": [["Tl", "4a", -0.0007, 0.1819, 0], ["Tl", "4a", 0.1245, 0.3194, 0.5804], ["Tl", "4a", 0.1835, 0.3679, 0.2694], ["Pb", "4a", 0.2975, 0.5025, 0.8446], ["Cl", "4a", 0.0154, 0.3348, 0.7988], ["Cl", "4a", 0.0385, 0.8055, 0.9018], ["Cl", "4a", 0.1762, 0.6515, 0.6716], ["Cl", "4a", 0.1914, 0.4846, 0.0526], ["Cl", "4a", 0.3664, 0.5182, 0.4555]], "relaxed_in": "r²SCAN+rVV10", "starting_structure": "a measured one from the Crystallography Open Database"}, "values": {"refractive_index_at_long_wavelengths": 2.22, "electronic_permittivity": 4.91, "refractive_index_at_589_nm": 2.33, "refractive_index_at_589_nm_by_polarisation": {"across c": 2.32, "along c": 2.34}, "birefringence_at_long_wavelengths": 0.014, "birefringence_at_589_nm": 0.02, "abbe_number": 14, "onset_of_direct_absorption_at_1_per_μm_eV": 3.45, "onset_above_band_gap_eV": 0.05, "onset_of_direct_absorption_at_10_per_μm_eV": 3.78, "direct_absorption_at_589_nm_per_μm": 0, "efficiency_of_an_ideal_solar_cell_0.5_μm_thick_by_direct_absorption_percent": 1.5}, "ground_state": {"method": "r²SCAN+rVV10", "program": "dft", "energy_above_hull_meV_per_atom": 5, "magnetic_order": "none"}, "notes_on_the_results": {"notes": ["Every transition is moved up by 0.44 eV, which without the coupling would make the least direct gap 3.94 eV, as in HSE06. The coupling narrows r²SCAN's least direct gap by 0.54 eV, to 2.96 eV, which the shift makes 3.40 eV. It narrows r²SCAN's band gap by 0.54 eV, and the same change turns the 3.93 eV in HSE06 into 3.39 eV.", "The polarisations' onsets lie close together: their spread, from where one reaches 1 per μm to where all do, is 0.05 eV.", "Up to 10 eV, the mean ε₂, smoothed by 0.1 eV, has a peak of 7.0 at 5.7 eV.", "Without the coupling, by the same functional and shift, absorption would reach 1 per μm at 4.02 eV, which is 0.09 eV above its band gap of 3.93 eV; the spread between polarisations would be 0.10 eV; the index at 589 nm would be 2.26; the Abbe number would be 17.5; a film's efficiency would be 0.0%.", "The remaining notes are on the crystal's structure and ground state.", "Another structure of this formula, one from the Materials Project in space group P2_12_12_1, lies 5 meV per atom below the crystal.", "The ground state's band edges weren't searched for again with spin–orbit coupling, so its gap with that may be too wide."]}, "run_times": {"this_property": ["r²SCAN single point (36 atoms, 8 k-points): 20 s on 4 vCPUs (AMD EPYC).", "r²SCAN single point (36 atoms, 75 k-points): 28 s on 16 vCPUs (AMD EPYC).", "r²SCAN single point with band energies, 2 runs (36 atoms, 8 k-points): 43 s (bands at 26 k-points) and 66 s (bands at 52 k-points) on 16 vCPUs (AMD EPYC).", "HSE06 single point with band energies (36 atoms, 8 k-points, bands at 4 k-points): 88 s on 32 vCPUs (AMD EPYC).", "r²SCAN+SOC single point with band energies (36 atoms, 8 k-points, with a search for the band edges over many further k-points): 2.0 min on 16 vCPUs (AMD EPYC).", "r²SCAN+SOC single point with independent-particle optics (36 atoms, 32 k-points, 256-point k-mesh for the optics, 714 bands): 27 min on 16 vCPUs (AMD EPYC).", "r²SCAN single point with independent-particle optics (36 atoms, 32 k-points, 256-point k-mesh for the optics, 357 bands): 4.2 min on 16 vCPUs (AMD EPYC).", "r²SCAN single point with independent-particle optics (36 atoms, 18 k-points, 357 bands, k·p interpolation between the k-points): 3.9 min on 4 vCPUs (AMD EPYC).", "Together these used 11 vCPU-hours."]}}